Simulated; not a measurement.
{"formula": "Ru2TiSn", "space_group": "Fm-3m", "property": "lattice thermal conductivity", "of": {"temperature_K": 600}, "method": {"name": "the phonons' Boltzmann equation with three-phonon, four-phonon and isotope scattering, and wave-like tunnelling between branches, on forces from r²SCAN", "program": "The DFT code, phono3py 4.13 and FourPhonon 1.3, with our own scripts for the force constants", "known_error": "In our test of r²SCAN near 300 K on 44 crystals that are bonded in three dimensions, it lay typically 13% above single crystals' measured values and 50% above polycrystals', and one in ten was off by a factor of 2."}, "notes": ["The crystal is taken as perfectly ordered, and any mixing of its elements on one kind of site, as in a solid solution, would usually lower the conductivity, and greatly if their masses differ widely.", "The conductivity is a mean over directions, for the perfect lattice as it is at 0 K, whether or not that survives to this temperature.", "The force constants were fitted to the forces in 72 randomly displaced supercells, without the long-range forces of Born charges, for which the crystal's gap in r²SCAN is too narrow.", "The strongest bonds set the cubic forces' share, which says little of a loosely held atom.", "The carriers' medians are weighted by the heat that each mode carries, and that of the free path needn't be the product of the other two. These medians follow whichever modes still carry the heat, so more scattering can raise them.", "Branches are counted from the lowest at each wavevector.", "The phonons' mesh has 3,375 wavevectors, and a listed mode's share of the heat is that of all its equivalent wavevectors together. The modes nearest Γ also stand for the longer waves that the mesh misses, so their shares, and those of the lowest frequencies, depend on the mesh.", "Tunnelling between branches is in the conductivity, and is left out of the shares of the heat and of the medians.", "The grains' walls are taken to scatter every phonon.", "Wavevectors q are in the reciprocal axes of the conventional cell.", "The values leave out spin–orbit coupling.", "The remaining notes are on the crystal's structure and ground state.", "In an intermetallic compound, boride, carbide or silicide of a transition metal, the gap in r²SCAN can be too wide as well as too narrow."], "values": {"conductivity_W_per_m_K": 10, "isotopically_pure_conductivity_W_per_m_K": 11, "conductivity_in_100_nm_grains_W_per_m_K": 7.9, "frequency_below_which_heat_is_carried_in_100_nm_grains_cm-1": {"50%": 131, "90%": 224}, "percent_of_heat_by_the_lowest_three_branches_in_100_nm_grains": 59, "lattice_thermal_diffusivity_mm2_per_s": 3.8, "isochoric_heat_capacity_MJ_per_m3_K": 2.66, "heat_carriers": {"median_free_path_nm": 15, "median_speed_km_per_s": 2.5, "median_lifetime_ps": 6.6, "percent_of_heat_capacity_that_carries_half_the_heat": 5.0}, "frequency_below_which_heat_is_carried_cm-1": {"50%": 116, "90%": 215}, "percent_of_heat_by_frequency_cm-1": {"0 to 50": 16, "50 to 100": 24, "100 to 150": 23, "150 to 200": 20, "200 to 250": 11, "250 to 300": 5}, "percent_of_heat_by_branch": {"1": 20, "2": 18, "3": 27, "4": 6, "5": 7, "6": 6, "7 to 12": 15}, "modes_that_carry_the_most_heat": [{"branch": 3, "at": "q = (1/15, 1/15, 1/15)", "equivalent_wavevectors": 8, "frequency_cm-1": 38, "speed_km_per_s": 6.0, "lifetime_ps": 28, "percent_of_heat": 3.0}, {"branch": 3, "at": "q = (1/5, 1/15, 1/15)", "equivalent_wavevectors": 24, "frequency_cm-1": 71, "speed_km_per_s": 5.7, "lifetime_ps": 11, "percent_of_heat": 2.3}, {"branch": 2, "at": "q = (1/15, 1/15, 1/15)", "equivalent_wavevectors": 8, "frequency_cm-1": 21, "speed_km_per_s": 3.4, "lifetime_ps": 62, "percent_of_heat": 2.1}, {"branch": 1, "at": "q = (1/15, 1/15, 1/15)", "equivalent_wavevectors": 8, "frequency_cm-1": 21, "speed_km_per_s": 3.4, "lifetime_ps": 62, "percent_of_heat": 2.1}, {"branch": 3, "at": "q = (2/15, 0, 0)", "equivalent_wavevectors": 6, "frequency_cm-1": 43, "speed_km_per_s": 5.9, "lifetime_ps": 25, "percent_of_heat": 1.8}, {"branch": 3, "at": "q = (1/3, 1/5, 1/15)", "equivalent_wavevectors": 48, "frequency_cm-1": 119, "speed_km_per_s": 4.6, "lifetime_ps": 6.7, "percent_of_heat": 1.5}, {"branch": 3, "at": "q = (4/15, 2/15, 0)", "equivalent_wavevectors": 24, "frequency_cm-1": 94, "speed_km_per_s": 5.3, "lifetime_ps": 8.8, "percent_of_heat": 1.4}, {"branch": 3, "at": "q = (1/5, 1/5, 1/15)", "equivalent_wavevectors": 24, "frequency_cm-1": 92, "speed_km_per_s": 5.4, "lifetime_ps": 8.5, "percent_of_heat": 1.4}], "heat_capacity_weighted_anharmonic_linewidth_percent_of_frequency": 0.63, "cubic_forces_at_classical_thermal_displacements_percent_of_harmonic": 17, "four_phonon_percent_of_heat_carrying_phonons_scattering": 11, "tunnelling_percent_of_conductivity": 2}, "structure": {"cell": {"a": 6.252}, "sites": [["Ru", "8c", 0.25, 0.25, 0.25], ["Ti", "4a", 0, 0, 0], ["Sn", "4b", 0.5, 0.5, 0.5]], "relaxed_in": "r²SCAN", "starting_structure": "a calculated one from the Materials Cloud three-dimensional crystals database, as copied in the data set Massive Atomic Diversity"}, "ground_state": {"method": "r²SCAN", "program": "dft", "energy_above_hull_meV_per_atom": 0, "magnetic_order": "none"}, "notes_on_the_results": {"notes": ["The conductivity would be 16% higher without four-phonon scattering, and 1% lower in the relaxation-time approximation.", "Our own correction for the longest sound waves, which phono3py's mesh samples poorly, gives 6% of the conductivity.", "By the fitted force constants, the lowest optical mode at Γ is 213 cm⁻¹, with 63% of its kinetic energy on Sn and 37% on Ru; and the lowest mode of the waves that double the cell, at X, is 122 cm⁻¹, moving the atoms mostly across the wavevector, with 61% of its kinetic energy on Sn and 38% on Ru.", "A separate calculation of its harmonic spectrum, by frozen waves, found no imaginary mode at its own wavevectors."]}, "run_times": {"this_property": ["Drawing of randomly displaced supercells: 1 s on 4 vCPUs (Intel Xeon).", "r²SCAN single point, 70 runs: from 12 s (28 atoms, 36 k-points) to 62 s (28 atoms, 54 k-points) on 16 vCPUs, summing to 30 min.", "r²SCAN single point, 6 runs (16 atoms): from 26 s (4×4×4 k-mesh) to 30 s (72 k-points) on 4 vCPUs (AMD EPYC), summing to 2.8 min.", "phono3py and FourPhonon, phonon Boltzmann transport with three-phonon scattering and randomly sampled four-phonon processes, after a fit of force constants to given forces (4 atoms, 3,375 three-phonon q-points): 84 s on 16 vCPUs (Intel Xeon).", "Together these used 8.6 vCPU-hours."]}}